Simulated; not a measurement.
{"material": "amorphous Y₂O₃", "defect": "interstitial O", "method": "These results are calculated by density functional theory, in the hybrid HSE06 unless a key names another functional. The film is modelled by 6 periodic cells, with no surface, which were chosen from 12 for a low energy and a wide gap. First the learned potential PET-MAD-S 1.6 quenched them from the melt at about 600 K/ps, with springs to keep hot anions from pairing. r²SCAN then aged each by keeping whichever of over 100 local disturbances lowered it, and r²SCAN+rVV10 relaxed it to zero stress. Plain r²SCAN then relaxed its atoms once more. Each site is a random hollow of a cell. The film only relaxes about the defect, and isn't melted or annealed with it. The search can move the defect by a bond or more, and to another place at each charge. Our plane-wave PAW DFT code relaxed each charge at fixed volume and spin, first in r²SCAN (500 eV) from distorted starts and from the neighbouring charges' structures, and then in HSE06 (450 eV) from the best of those, at the k-point (¼, ¼, ¼), with Γ too for the band edges. Spin–orbit coupling and zero-point motion are left out. Charged cells have Kumagai and Oba's correction, and vertical levels that of Gake et al., both in our own code, with the film's dielectric constants from perturbation theory in r²SCAN, at Γ in one to three of its cells.", "known_error": "In our tests, mostly on vacancies, H and main-group guests in oxides and nitrides, a site's thermodynamic level in HSE06 moved by 0.05 eV in VASP at the same structures (root mean square), by 0.2 in a cell four times as large, and by 0.2 with 60% more starts, which moved a mean of six sites by 0.1. Most hardly moved, and a few by 1 eV or more. Those starts moved HSE06's vertical levels by 0.4 eV, and formation energies in both HSE06 and r²SCAN by 0.2, apart from two sites in Si₃N₄. Where we compared them, HSE06's gaps of such cells lay from about 1.5 eV under measured ones (SiO₂ and AlN) to about 1 over (Nb₂O₅), so whether a level near an edge is in a real film's gap isn't settled.", "check_against_measurements": "In HSE06, eleven vertical levels in amorphous oxides were 0.9 eV from measured absorption, photoemission and detrapping energies (root mean square), which misses our bar of 0.6, though an absorption also has the attraction that these leave out. The error in a change was 1.2 eV, against 2.1 for predicting none. HSE06's thermodynamic levels in two silicate glasses failed against redox potentials in melts: under 80% of pairs were in order, and changes were worse than predicting none. A melt compensates each charge and these cells don't, and the errors follow the defect's charge, by about 1 eV for each unit.", "definitions": "A level is the Fermi level at which two relaxed charges are equal in energy, whatever barrier lies between them. A vertical level keeps the atoms of its first charge, and has no attraction between electron and hole. Each method's edges are its own highest filled and lowest empty levels of the same cell with nothing added. They can be tail states, and they and the film's own traps can lie on the miscoordinated atoms that a fast quench leaves. U is the level at which a charge gains an electron less that at which it loses one. It is given only at sites where every carrier is on or beside the defect, so its mean needn't be the difference of the mean levels. A carrier counts as spread if under about half of it lies in a sphere of 15 atoms' volume. So small a cell can't hold a shallow, hydrogen-like state. A state with no unpaired electron is spin-restricted. Each method has its own state of each charge, which is the lowest that it found, except that one with a spread carrier has to be 0.7 eV lower to count, and one with a carrier trapped elsewhere 0.5 eV. Charges that weren't tried can be lower, as the film itself can trap further carriers. A bond is any contact within 0.45 Å of the covalent radii's sum that no third atom bridges at over 80°. Formation energies have the Fermi level at the method's own valence edge, and exchange atoms with O₂ molecules. They leave out what the glass itself gained, where undoing the defect shows a gain. An atom's spin or share is that in its Voronoi cell.", "charges_tried": ["+1", "0", "−1", "−2"], "site": "6 of 6", "place_angstrom": [7.8, 4.91, 6.0], "the_host_cells_atoms_by_number_of_bonds_in_r2scan": {"O": {"3": 6, "4": 49, "5": 8}, "Y": {"5": 8, "6": 24, "7": 10}}, "structure_before_relaxing_made_from_the_r2scan_host": {"lattice_angstrom": [[11.605, -0.215, 0.183], [-0.215, 11.305, 0.391], [0.176, 0.379, 11.772]], "positions_angstrom": {"O1": [-0.41, 0.93, 12.12], "O2": [6.47, 3.55, 2.12], "O3": [4.42, 1.13, 8.62], "O4": [11.68, 0.71, 3.46], "O5": [8.88, 2.9, -0.3], "O6": [1.23, 11.81, 10.19], "O7": [3.0, 3.74, 3.3], "O8": [2.15, 9.4, 5.01], "O9": [9.16, 2.16, 5.66], "O10": [8.47, 10.74, 4.76], "O11": [7.64, 7.24, 1.96], "O12": [4.98, 7.55, 0.39], "O13": [8.04, 4.28, 8.83], "O14": [4.86, 3.92, 7.53], "O15": [8.66, 6.51, 5.47], "O16": [3.49, 5.86, 12.77], "O17": [0.85, 2.41, 6.83], "O18": [4.83, 4.09, 11.11], "O19": [11.3, 9.47, 8.98], "O20": [5.01, 6.1, 3.46], "O21": [5.11, 1.3, 1.24], "O22": [7.23, 9.46, 10.69], "O23": [4.6, -0.33, 10.94], "O24": [2.34, 4.78, 6.67], "O25": [6.36, 1.34, 4.34], "O26": [8.98, 1.95, 2.37], "O27": [11.36, -3.45, 5.2], "O28": [9.47, 0.13, 8.79], "O29": [1.27, 5.85, 9.19], "O30": [10.18, 9.02, 3.08], "O31": [7.47, 10.83, 1.96], "O32": [4.38, 6.94, 6.11], "O33": [2.37, 1.24, 0.44], "O34": [9.74, 6.92, 9.36], "O35": [5.02, 9.41, 8.68], "O36": [10.98, -0.19, 6.25], "O37": [11.0, 2.53, 9.35], "O38": [3.23, 0.76, 3.18], "O39": [2.44, 7.26, 3.02], "O40": [6.64, 6.77, 8.23], "O41": [6.85, 1.7, 10.5], "O42": [1.17, 6.44, 0.11], "O43": [11.4, 6.46, 3.01], "O44": [8.24, 9.14, 7.31], "O45": [4.02, 2.17, 5.59], "O46": [4.13, 6.34, 9.62], "O47": [10.5, 8.8, 11.59], "O48": [11.62, 3.65, 3.72], "O49": [10.12, 5.8, 12.34], "O50": [1.66, 9.56, 1.69], "O51": [8.98, 4.79, 3.36], "O52": [2.45, 3.23, 9.67], "O53": [2.2, -0.04, 7.03], "O54": [4.93, 9.97, 5.59], "O55": [4.92, 9.47, 2.63], "O56": [7.24, 1.13, 7.72], "O57": [1.97, 8.42, 8.15], "O58": [10.48, 4.89, 6.88], "O59": [6.31, 4.12, 5.04], "O60": [6.84, 8.33, 4.67], "O61": [0.95, 3.95, 12.55], "O62": [1.82, 8.77, -0.97], "O63": [6.85, 6.02, 11.0], "Y64": [6.01, 2.39, 6.48], "Y65": [12.11, 10.28, 11.99], "Y66": [0.63, 9.45, 6.77], "Y67": [9.24, 9.2, 9.6], "Y68": [9.89, -0.1, 2.38], "Y69": [11.25, 1.9, 5.21], "Y70": [2.97, 6.59, 7.81], "Y71": [7.95, 2.93, 3.99], "Y72": [4.27, 2.02, 10.8], "Y73": [4.12, 8.07, 4.18], "Y74": [10.21, 3.65, 1.7], "Y75": [6.04, 11.23, 9.72], "Y76": [6.54, 8.94, 1.12], "Y77": [1.57, 5.32, 2.31], "Y78": [12.02, 4.1, 8.07], "Y79": [7.13, 6.16, 3.88], "Y80": [2.92, 10.37, 9.27], "Y81": [4.12, 4.8, 5.22], "Y82": [8.73, 6.05, 7.61], "Y83": [3.48, 10.9, 1.71], "Y84": [4.79, 2.4, 3.14], "Y85": [0.05, 0.7, 8.11], "Y86": [0.46, 7.74, 9.99], "Y87": [3.21, 11.25, 5.59], "Y88": [0.73, 8.62, 3.51], "Y89": [3.0, 2.51, 7.56], "Y90": [2.8, 7.74, 0.74], "Y91": [7.24, 1.73, 0.84], "Y92": [6.44, 10.56, 4.01], "Y93": [8.85, 5.36, 10.76], "Y94": [1.61, 2.08, 2.36], "Y95": [0.57, 1.98, -0.86], "Y96": [9.12, 8.68, 5.16], "Y97": [5.59, 5.66, 12.82], "Y98": [9.82, 7.26, 1.63], "Y99": [5.84, 4.81, 9.26], "Y100": [2.65, 5.15, 10.88], "Y101": [10.55, 5.49, 4.78], "Y102": [6.04, 8.44, 6.84], "Y103": [8.75, 2.23, 9.43], "Y104": [8.59, 11.41, 6.92], "Y105": [5.78, 7.83, 10.08], "O106": [7.8, 4.91, 6.0]}}, "gap_in_hse06_ev": 5.1, "gap_in_r2scan_ev": 4.08, "levels": [{"charges": "+1/0", "above_valence_edge_in_hse06_ev": 1.01, "below_conduction_edge_in_hse06_ev": 4.09, "above_valence_edge_in_r2scan_ev": 0.27, "notes_on_hse06": ["Here a carrier lies mainly on the film's atoms beyond the defect's first neighbours at charge +1, in a trap that the film has anyway or that the defect made, or the defect has moved."]}, {"charges": "0/−1", "above_valence_edge_in_hse06_ev": 2.15, "below_conduction_edge_in_hse06_ev": 2.95, "above_valence_edge_in_r2scan_ev": 1.2}, {"charges": "−1/−2", "above_valence_edge_in_hse06_ev": 1.31, "below_conduction_edge_in_hse06_ev": 3.79, "above_valence_edge_in_r2scan_ev": 0.74}, {"charges": "0/−2", "above_valence_edge_in_hse06_ev": 1.73, "below_conduction_edge_in_hse06_ev": 3.37, "above_valence_edge_in_r2scan_ev": 0.97}], "vertical_levels": [{"from_charge": "−1", "to_charge": "−2", "above_valence_edge_in_hse06_ev": 3.53, "below_conduction_edge_in_hse06_ev": 1.57}], "u_by_charge_in_hse06_ev": {"−1": -0.84}, "states_in_hse06": [{"charge": "+1", "unpaired_electrons": 1, "carriers": "some trapped elsewhere in the film", "lowest_of_the_charges_tried_at_fermi_levels": "below 1.01 eV", "formation_energy_in_hse06_ev": -0.73, "formation_energy_in_r2scan_ev": -0.17, "correction_included_in_hse06_ev": 0.16, "bonds_of_the_added_O": "O at 1.49, Y at 2.33, Y at 2.35, Y at 2.46, Y at 2.92 Å", "O_atoms_that_moved_over_1.2_angstrom_and_may_have_moved_the_defect": 1, "new_bonds_between_anions": ["O58–O106 at 1.49 Å"], "atoms_with_most_spin": [{"atom": "O42", "spin": 0.68, "from_the_added_atom_angstrom": 6.6, "bonds": "Y at 2.24, Y at 2.34, Y at 2.37, Y at 2.77 Å"}, {"atom": "O16", "spin": 0.29, "from_the_added_atom_angstrom": 7.3, "bonds": "Y at 2.18, Y at 2.20, Y at 2.21, Y at 2.32 Å"}], "other_minima": [{"uncorrected_energy_over_this_in_hse06_ev": 0.07, "unpaired_electrons": 1}], "unpaired_electrons_tried_in_either_method": [1, 3], "starts": {"HSE06": 3, "r²SCAN": 23}, "largest_force_ev_per_angstrom": 0.022, "relaxed_positions_of_atoms_that_moved_over_0.15_angstrom": {"O3": [4.35, 1.06, 8.74], "O16": [3.38, 5.93, 12.69], "O42": [1.31, 6.3, 0.3], "O58": [10.94, 5.6, 7.0], "Y86": [0.38, 7.81, 9.8], "O106": [10.26, 4.31, 6.73]}}, {"charge": "0", "unpaired_electrons": 0, "carriers": "on or beside the defect", "lowest_of_the_charges_tried_at_fermi_levels": "above 1.01 eV and below 1.73 eV", "formation_energy_in_hse06_ev": 0.28, "formation_energy_in_r2scan_ev": 0.09, "bonds_of_the_added_O": "O at 1.46, Y at 2.25, Y at 2.36, Y at 2.67 Å", "new_bonds_between_anions": ["O59–O106 at 1.46 Å"], "other_minima": [{"uncorrected_energy_over_this_in_hse06_ev": 1.03, "unpaired_electrons": 2, "carriers": "some trapped elsewhere in the film"}], "unpaired_electrons_tried_in_either_method": [0, 2], "starts": {"HSE06": 4, "r²SCAN": 29}, "largest_force_ev_per_angstrom": 0.017, "relaxed_positions_of_atoms_that_moved_over_0.15_angstrom": {"O9": [9.32, 2.06, 5.6], "O59": [6.32, 4.35, 5.07], "Y64": [5.93, 2.3, 6.63], "Y82": [8.61, 5.85, 7.52], "O106": [7.3, 4.0, 6.1]}}, {"charge": "−1", "unpaired_electrons": 1, "carriers": "on or beside the defect", "formation_energy_in_hse06_ev": 2.43, "formation_energy_in_r2scan_ev": 1.29, "correction_included_in_hse06_ev": 0.04, "bonds_of_the_added_O": "Y at 2.27, Y at 2.36, Y at 2.42 Å", "atoms_with_most_spin": [{"atom": "O106", "spin": 0.79}, {"atom": "O59", "spin": 0.18, "from_the_added_atom_angstrom": 2.2, "bonds": "Y at 2.18, Y at 2.36, Y at 2.37, Y at 2.50, Y at 2.61 Å"}], "other_minima": [{"uncorrected_energy_over_this_in_hse06_ev": 0.35, "unpaired_electrons": 1}], "unpaired_electrons_tried_in_either_method": [1], "starts": {"HSE06": 2, "r²SCAN": 25}, "largest_force_ev_per_angstrom": 0.008, "relaxed_positions_of_atoms_that_moved_over_0.15_angstrom": {"O9": [9.33, 2.04, 5.57], "O13": [8.03, 4.23, 8.99], "O59": [5.96, 4.05, 4.75], "Y81": [3.97, 4.86, 5.1], "Y82": [8.62, 5.81, 7.51], "O106": [7.66, 4.0, 6.22]}}, {"charge": "−2", "unpaired_electrons": 0, "lowest_of_the_charges_tried_at_fermi_levels": "above 1.73 eV", "formation_energy_in_hse06_ev": 3.74, "formation_energy_in_r2scan_ev": 2.03, "correction_included_in_hse06_ev": 0.2, "bonds_of_the_added_O": "Y at 2.06, Y at 2.25, Y at 2.29, Y at 2.37 Å", "O_atoms_that_moved_over_1.2_angstrom_and_may_have_moved_the_defect": 2, "other_minima": [{"uncorrected_energy_over_this_in_hse06_ev": 0.43, "unpaired_electrons": 0}], "unpaired_electrons_tried_in_either_method": [0], "starts": {"HSE06": 2, "r²SCAN": 12}, "largest_force_ev_per_angstrom": 0.017, "relaxed_positions_of_atoms_that_moved_over_0.15_angstrom": {"O11": [7.42, 7.1, 1.67], "O15": [9.18, 7.43, 3.65], "O19": [11.22, 9.43, 8.84], "O30": [10.77, 9.3, 2.36], "O41": [6.92, 1.57, 10.55], "O44": [8.1, 9.24, 7.41], "O50": [1.86, 9.53, 1.68], "O59": [6.21, 3.99, 4.98], "Y65": [12.04, 10.27, 12.2], "Y79": [7.29, 6.31, 3.83], "Y82": [8.72, 5.88, 7.74], "Y96": [9.03, 8.59, 5.38], "Y97": [5.65, 5.8, 12.93], "Y101": [10.41, 5.75, 4.72], "O106": [8.41, 6.43, 5.78]}}]}